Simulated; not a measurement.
{"formula": "SrMn3(BO3)4", "space_group": "C2", "property": "band gap and magnetic moments under pressure", "method": {"name": "r²SCAN+U (U = 1.7 eV on Mn), from cells of slightly less and more volume with the shape and atoms relaxed, at 0 K", "program": "dft", "known_error": "In our tests of r²SCAN on nine mostly stiff crystals without moments, the gap's dE/d ln V was on average 1.0 eV from the measured one and its dE/dP 7 meV per GPa, though a soft crystal's error per GPa can be many times that, and those tests say nothing of a magnet's slopes."}, "notes": ["The remaining notes are on the crystal's structure and ground state.", "In our tests on oxides, the gap in r²SCAN with a U missed measured ones by 0.5 eV on average, and was about as often too wide as too narrow.", "r²SCAN+U can choose the wrong magnetic order, or give one to a crystal that really has none.", "With a U, an order of the d orbitals can distort a crystal far more than it really does."], "caution": "Some of these results are doubtful; see the notes after them.", "structure": {"cell": {"a": 7.526, "b": 9.411, "c": 6.137, "beta": 112.63}, "sites": [["Sr", "2a", 0, 0, 0], ["Mn", "2a", 0, 0.4336, 0], ["Mn", "4c", 0.2196, 0.7619, 0.5458], ["B", "2b", 0, 0.0449, 0.5], ["B", "2b", 0, 0.4831, 0.5], ["B", "4c", 0.2174, 0.7124, 0.0582], ["O", "2b", 0, 0.6274, 0.5], ["O", "2b", 0, 0.8955, 0.5], ["O", "4c", 0.0615, 0.4093, 0.3455], ["O", "4c", 0.1099, 0.1097, 0.3986], ["O", "4c", 0.1747, 0.7898, 0.216], ["O", "4c", 0.1915, 0.5682, 0.0273], ["O", "4c", 0.198, 0.2792, 0.083]], "relaxed_in": "r²SCAN+U (U = 1.7 eV on Mn)", "starting_structure": "a calculated one from the Alexandria database"}, "values": {"gap_slope_with_pressure_meV_per_GPa": null, "gap_slope_with_log_volume_eV": null, "least_direct_gap_slope_with_log_volume_eV": null, "log_moment_slope_with_log_volume": 0.46, "hydrostatic_bulk_modulus_GPa": 145}, "ground_state": {"method": "r²SCAN+U", "program": "dft", "energy_above_hull_meV_per_atom": 62, "band_gap_eV": 0.08, "magnetic_order": "ferromagnetic"}, "notes_on_the_results": {"notes": ["With 1% less and more volume (steps of 0.01 in ln V), and the shape and atoms relaxed, in the same magnetic order, the pressure changes by +1.50 and −1.41 GPa, which is a bulk modulus of 145 GPa. Each 1% of volume changes a by 0.25%, b by 0.17% and c by 0.43%, and the angles too.", "The r²SCAN+U gap falls under 0.05 eV, which counts as none, when stretched, so no slope is given. From the squeezed cell to the stretched one, the conduction bands begin 0.115, 0.076 and 0.034 eV above the top of the valence bands.", "The integral of the spin density's size, which is 0.61 μB per atom, changes by −0.44% when squeezed and by +0.47% when stretched, so d ln m/d ln V is 0.46. The net moment doesn't change.", "Its elastic constants didn't settle whether the structure is mechanically stable, and these results are for it with its symmetry kept.", "The remaining notes are on the crystal's structure and ground state.", "The crystal's relaxation began in space group R32 with 20 atoms in the primitive cell, and didn't keep that symmetry.", "The gap depends on the magnetic order: on the k-points of the final runs in r²SCAN+U, an order with opposed spins at +6.1 meV per Mn has a gap of about 0.4 eV, where the given order has none."]}, "run_times": {"this_property": ["r²SCAN+U relaxation in a fixed cell, 7 runs (40 atoms, 256 k-points, spin-polarised): from 3.4 min (2 steps) to 9.9 min (10 steps) on 16 vCPUs (AMD EPYC), summing to 45 min.", "r²SCAN+U single point, 3 runs (20 atoms, spin-polarised): from 33 s (200 k-points) to 76 s (8×8×8 k-mesh) on 16 vCPUs (AMD EPYC), summing to 3.0 min.", "r²SCAN+U single point with band energies, 3 runs (20 atoms, spin-polarised): from 66 s (200 k-points, bands at 191 k-points) to 2.0 min (8×8×8 k-mesh, bands at 332 k-points) on 16 vCPUs (AMD EPYC), summing to 5.0 min.", "Together these used 14 vCPU-hours."]}}